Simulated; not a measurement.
{"formula": "BaSi(PO4)2", "space_group": "C2/m", "property": "point defect", "of": {"defect": "Cl on O's site", "site": ["O", "4i", 0.3203, 0, 0.8793]}, "method": {"name": "HSE06 supercell at one k-point, with the atoms held where r²SCAN left them after a search in PBEsol, and corrected for its size", "program": "VASP 6.6.1, with our DFT code for the band gap and the permittivities, and pydefect 0.10.1 for the correction", "known_error": "Twenty donors' levels were 0.13 eV from measured ones on average, but the eight deeper than 0.1 eV were 0.3 off and the worst 1.2."}, "notes": ["Only the nearest neighbours are listed, so longer bonds may be left out.", "The remaining notes are on the crystal's structure and ground state.", "The gap in r²SCAN is typically 20 to 30% too narrow, by our tests."], "caution": "Some of these results are doubtful; see the notes after them.", "values": {"host_band_gap_eV": 7.39, "stable_charges": [1, -1], "transition_levels": [{"charges": "+1/-1", "above_valence_band_eV": 4.24, "below_conduction_band_eV": 3.16}]}, "structure": {"cell": {"a": 7.902, "b": 4.974, "c": 7.658, "beta": 94.73}, "sites": [["Ba", "2a", 0, 0, 0], ["Si", "2c", 0, 0, 0.5], ["P", "4i", 0.3658, 0, 0.6909], ["O", "4i", 0.2171, 0, 0.5524], ["O", "4i", 0.3203, 0, 0.8793], ["O", "8j", 0.0233, 0.2478, 0.3348]], "relaxed_in": "r²SCAN", "starting_structure": "a calculated one from the Open Quantum Materials Database"}, "ground_state": {"method": "r²SCAN", "program": "our DFT code", "energy_above_hull_meV_per_atom": 0, "magnetic_order": "none"}, "notes_on_the_results": {"notes": ["Charges from +1 to −1 were calculated, in a supercell of 96 atoms whose images lie 10.5 Å apart. There, at one mean-value k-point, away from Γ, VASP relaxed 13 defect structures with PBEsol, and then, with r²SCAN, the best at each charge that the defect held. A relaxation stops, often at its first step in the second functional, once it is predicted to gain under 4 meV more in the first or 8 meV in the second, and that gain is counted. One that runs out of steps may have up to 50 meV left. The size correction (after Kumagai and Oba) uses a static permittivity of 7.1 to 9.3 by axis. Of three sites it is on the one that is lowest at a charge of +1, by 0.93 and 1.74 eV in PBEsol. Its other charges were started only there, and on another site its levels may differ.", "VASP then ran HSE06 on three of the defect's structures and on the perfect cell, with the atoms held. Those are the states that were stable in r²SCAN or might become so, and the hybrid hasn't tested any other charge. The valence-band top is the perfect cell's highest level, moved by r²SCAN's step from its k-point to the true top, and the gap of 7.4 eV is HSE06's by our DFT code.", "As the Fermi level rises through the gap, the defect's charge goes from +1 to −1. (+1/−1) lies 4.24 eV above the valence-band top and 3.16 eV below the conduction-band bottom. It takes more than one electron at once (negative U), and there the charge 0 lies 0.37 eV higher.", "Counting from the valence-band top, the study from r²SCAN's energies, in the same gap, has (+1/−1) at 4.20 eV.", "At a charge of +1, it has 1 P at 2.06 Å and 1 Ba at 3.00 Å, where O had 1 P at 1.52 Å and 1 Ba at 2.77 Å, and lies 0.4 Å off the site. At a charge of −1, it has 3 Ba at 2.78 to 3.03 Å, 7 O at 2.78 to 3.16 Å and 4 P at 2.98 to 3.32 Å, where O had 1 P at 1.52 Å and 3 Ba at 2.77 to 2.97 Å, and lies 1.7 Å off the site.", "HSE06 often makes so wide a gap too narrow, by a few tenths of an eV or, in the widest, by over 2 eV, so levels may lie further from one edge or both than is given, and one just inside the true gap may be missed."]}, "run_times": {"this_property": ["Our DFT code, r²SCAN single point (12 atoms, 64 k-points): 7 s on 4 vCPUs (AMD EPYC).", "Our DFT code, HSE06 single point with band energies (12 atoms, 36 k-points, bands at 2 k-points): 30 s on 16 vCPUs (AMD EPYC).", "Our DFT code, r²SCAN single point with band energies (12 atoms, 147 k-points, bands at 4 k-points): 12 s on 4 vCPUs (AMD EPYC).", "Our DFT code, r²SCAN DFPT Γ-point phonons, permittivity and Born charges with their ground state (12 atoms, 64 k-points, further k-points of its own for the field's response): 18 s on 16 vCPUs (AMD EPYC).", "pydefect, finite-size charge corrections, 14 runs: 2 to 3 s each on 4 vCPUs (AMD EPYC), summing to 35 s.", "Its runs, timed or not, include those on the perfect crystal, and the semilocal search for the defect's structures."]}}